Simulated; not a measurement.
{"material": "Cmcm HfTe₅(010) on R-3m Bi(0001)", "family": "joints between two conductors", "design": {"substrate": "Bi", "film": "HfTe5", "fit": 1}, "method": "One abrupt interface between two stoichiometric slabs in vacuum, at 0 K, with the film strained to the substrate. Indices are on the axes of each space group's standard setting. Each crystal was relaxed beforehand in r²SCAN+rVV10 in VASP. The learned potential PET-MAD ranked its faces and endings, and with D3 chose the arrangement, and but for magnetic metals and some other magnets set the film's thinning and inner displacements and each slab's far face, which DFT holds as they are. r²SCAN+rVV10 in our DFT code (PAW, 480 eV, dipole correction) relaxed up to 6 Å on each side of the interface, and the same atoms of each slab alone, for up to three pairs of endings. The values are those of the pair with the highest work of separation less the cost of its two cuts, which is the potential's less what the bare slabs gain in DFT.", "check_against_measurements": {"summary": "The works were compared with published values for 30 pairs. The 6 pairs of solid elements, whose values rest on estimated surface energies, were 0.27 J/m² off (root mean square), but the 24 of a metal on a carbide, nitride or boride, mostly measured as liquid drops and then raised by 28% (the median by which the solid metals' calculated surface energies exceed their liquids' measured surface tensions), were 1.3 J/m² too high on average, and their differences hardly beat predicting none (1.15 against 1.26 J/m²). The work functions of 41 faces, nearly all of elements, were 0.31 eV off, and 0.11 eV too low on average. Works between other compounds, and the distance, are unchecked. About a fifth of the library was added after this comparison: most of its magnets, ordered alloys and semimetals, every crystal of over 24 atoms, and those with Pr, Nd or a noble gas.", "properties": {"work of separation": {"bar": "missed, with an error in a change of 1.18 J/m², against a bar of 0.45 and 1.44 for predicting no change", "least_change_taken_as_resolved": "1.45 J/m²"}, "contact potential": {"bar": "missed, with an error in a change of 0.41 eV, against a bar of 0.30 and 0.82 for predicting no change", "least_change_taken_as_resolved": "0.45 eV"}}}, "warnings": ["Nothing tests how far the two crystals would react in time, or whether this interface could be grown. Other faces, endings or oxygen contents can give very different values."], "caution": "Some of these results are doubtful; see the notes after them.", "substrate": {"formula": "Bi", "space_group": "R-3m", "lattice_lengths_A": [4.524, 4.524, 12.052], "face": "(0001)", "cells_in_the_ending": 1, "outer_planes_before_relaxing": "Bi, Bi at 1.6 Å", "bare_work_function_eV": 4.14}, "film": {"formula": "HfTe5", "space_group": "Cmcm", "lattice_lengths_A": [3.994, 14.745, 13.71], "face": "(010)", "cells_in_the_ending": 1, "outer_planes_before_relaxing": "Te₂, HfTe at 1.5 Å, Te₂ at 2.1 Å", "on_the_relaxed_bare_face": "each element's outermost atom lies at a depth of 0.0 Å for Te and 1.7 Å for Hf", "note": "The lattice lengths are the unstrained crystal's, and the bare levels the strained film's.", "bare_work_function_eV": 4.42}, "fit": "2 cells of HfTe₅(010) on 6 of Bi(0001), with [100] along [10-10], in 106.3 Å² and 84 atoms; the film is strained by −1.0% and −1.9% in the plane and +0.8% along its normal", "values": {"work_of_separation_J_per_m2": 0.26, "shortest_distance_across_A": 3.6, "contact_potential_eV": 0.28}, "standard_errors": {}, "definitions": {"work_of_separation_J_per_m2": "The energy to part the interface into two relaxed slabs, with the film still strained.", "shortest_distance_across_A": "The shortest distance between an atom of the substrate and one of the film.", "contact_potential_eV": "The film's work function less the substrate's, on the bare faces that join."}, "search": ["the learned potential PET-MAD, with D3's dispersion, relaxed 32 placings, and has a work of separation of 0.30 J/m² for this one", "Bi ends, before relaxing and in one cell of its face, in Bi, Bi at 1.6 Å", "HfTe₅ ends, before relaxing and in one cell of its face, in Te₂, HfTe at 1.5 Å, Te₂ at 2.1 Å"], "other_endings": [], "bonding": "shortest distance across 3.60 Å (Te–Bi, the film's atom first); contacts within 1.17 times their covalent radii and 0.7 Å of both atoms' shortest: none", "structure": {"cell_A": [[0.0, 7.835, 0.0], [-13.571, 0.0, 0.0], [0.0, 0.0, 38.4]], "symbols": "Bi Bi Bi Bi Bi Bi Bi Bi Bi Bi Bi Bi Bi Bi Bi Bi Bi Bi Bi Bi Bi Bi Bi Bi Bi Bi Bi Bi Bi Bi Bi Bi Bi Bi Bi Bi Te Te Te Hf Te Te Te Te Hf Te Te Te Te Te Te Hf Te Te Te Te Hf Te Te Te Te Te Te Hf Te Te Te Te Hf Te Te Te Te Te Te Hf Te Te Te Te Hf Te Te Te", "substrate_atoms": 36, "positions_from_the_learned_potential_A": [[-9.05, 2.62, 6.63], [-6.79, 3.92, 8.23], [-6.79, 1.3, 10.78], [-9.05, 2.61, 12.38], [-4.61, 7.78, 14.89], [-6.8, 1.26, 16.6], [-11.32, 6.53, 6.63], [-9.05, 0.01, 8.23], [-9.05, 5.22, 10.78], [-11.31, 6.52, 12.37], [-6.8, 3.88, 15.01], [-9.08, 5.18, 16.6], [-4.53, 2.62, 6.63], [-2.27, 3.92, 8.23], [-2.26, 1.3, 10.78], [-4.53, 2.61, 12.37], [-13.53, 0.03, 14.77], [-2.26, 1.31, 16.3], [-6.79, 6.53, 6.63], [-4.53, 0.01, 8.23], [-4.53, 5.22, 10.78], [-6.79, 6.53, 12.38], [-2.34, 3.95, 14.77], [-4.5, 5.2, 16.53], [-0.01, 2.62, 6.63], [-11.32, 3.92, 8.23], [-11.31, 1.3, 10.78], [-0.0, 2.61, 12.37], [-9.03, 7.78, 14.97], [-11.33, 1.28, 16.48], [-2.27, 6.53, 6.63], [-0.01, 0.01, 8.23], [-0.0, 5.22, 10.78], [-2.27, 6.53, 12.37], [-11.25, 3.88, 14.86], [-0.01, 5.22, 16.29], [-9.06, 7.13, 31.76], [-6.3, 7.13, 31.77], [-0.91, 1.24, 30.48], [-7.67, 1.25, 30.06], [-3.42, 7.13, 29.76], [-11.93, 7.13, 29.76], [-5.16, 1.25, 28.51], [-10.18, 1.26, 28.52], [-0.89, 7.12, 28.25], [-7.69, 7.12, 27.84], [-13.08, 5.17, 26.54], [-2.27, 5.15, 26.55], [-9.06, 1.24, 24.38], [-6.3, 1.25, 24.39], [-0.93, 7.12, 23.19], [-7.68, 7.12, 22.68], [-3.43, 5.18, 22.45], [-11.93, 5.16, 22.47], [-5.16, 7.13, 21.16], [-10.2, 7.13, 21.18], [-0.89, 5.16, 21.01], [-7.7, 5.16, 20.42], [-13.05, 7.12, 19.33], [-2.25, 7.11, 19.27], [-9.06, 3.21, 31.76], [-6.3, 3.21, 31.77], [-0.91, 5.16, 30.48], [-7.67, 5.17, 30.06], [-3.42, 3.21, 29.76], [-11.93, 3.21, 29.76], [-5.16, 5.17, 28.51], [-10.18, 5.17, 28.52], [-0.89, 3.2, 28.25], [-7.69, 3.21, 27.84], [-13.08, 1.25, 26.54], [-2.27, 1.23, 26.55], [-9.06, 5.16, 24.38], [-6.3, 5.17, 24.39], [-0.92, 3.19, 23.19], [-7.68, 3.21, 22.68], [-3.43, 1.25, 22.46], [-11.93, 1.25, 22.47], [-5.16, 3.21, 21.17], [-10.2, 3.21, 21.16], [-0.89, 1.24, 21.0], [-7.72, 1.24, 20.43], [-13.1, 3.19, 19.27], [-2.3, 3.21, 19.33]], "relaxed_positions_A": [[-9.05, 2.62, 6.63], [-6.79, 3.92, 8.23], [-6.79, 1.3, 10.78], [-9.05, 2.61, 12.39], [-4.59, 7.77, 14.86], [-6.77, 1.26, 16.57], [-11.32, 6.53, 6.63], [-9.05, 0.01, 8.23], [-9.05, 5.22, 10.78], [-11.31, 6.53, 12.38], [-6.81, 3.88, 14.96], [-9.08, 5.18, 16.58], [-4.53, 2.62, 6.63], [-2.27, 3.92, 8.23], [-2.26, 1.3, 10.78], [-4.53, 2.61, 12.39], [-13.51, 0.01, 14.74], [-2.25, 1.29, 16.3], [-6.79, 6.53, 6.63], [-4.53, 0.01, 8.23], [-4.53, 5.22, 10.78], [-6.79, 6.53, 12.39], [-2.35, 3.93, 14.74], [-4.52, 5.19, 16.53], [-0.01, 2.62, 6.63], [-11.32, 3.92, 8.23], [-11.31, 1.3, 10.78], [-0.0, 2.61, 12.38], [-9.01, 7.78, 14.93], [-11.3, 1.28, 16.48], [-2.27, 6.53, 6.63], [-0.01, 0.01, 8.23], [-0.0, 5.22, 10.78], [-2.27, 6.53, 12.38], [-11.25, 3.88, 14.83], [-0.02, 5.2, 16.29], [-9.07, 7.13, 31.82], [-6.31, 7.12, 31.83], [-0.92, 1.24, 30.54], [-7.68, 1.25, 30.13], [-3.43, 7.13, 29.83], [-11.94, 7.13, 29.82], [-5.17, 1.25, 28.58], [-10.2, 1.25, 28.58], [-0.9, 7.12, 28.31], [-7.7, 7.12, 27.9], [-13.09, 5.17, 26.61], [-2.28, 5.15, 26.61], [-9.07, 1.24, 24.45], [-6.31, 1.25, 24.46], [-0.9, 7.12, 23.21], [-7.69, 7.12, 22.76], [-3.42, 5.17, 22.48], [-11.95, 5.15, 22.49], [-5.19, 7.12, 21.21], [-10.2, 7.12, 21.22], [-0.9, 5.16, 21.0], [-7.67, 5.16, 20.5], [-13.07, 7.12, 19.32], [-2.28, 7.09, 19.28], [-9.07, 3.21, 31.82], [-6.31, 3.21, 31.83], [-0.92, 5.16, 30.54], [-7.68, 5.17, 30.13], [-3.43, 3.21, 29.83], [-11.94, 3.21, 29.82], [-5.17, 5.17, 28.58], [-10.2, 5.17, 28.58], [-0.9, 3.2, 28.31], [-7.7, 3.21, 27.9], [-13.09, 1.25, 26.61], [-2.28, 1.23, 26.61], [-9.07, 5.16, 24.45], [-6.31, 5.17, 24.46], [-0.89, 3.2, 23.2], [-7.69, 3.2, 22.76], [-3.43, 1.24, 22.49], [-11.96, 1.25, 22.48], [-5.19, 3.2, 21.22], [-10.19, 3.2, 21.21], [-0.91, 1.24, 20.99], [-7.7, 1.24, 20.51], [-13.11, 3.18, 19.28], [-2.31, 3.22, 19.33]], "largest_force_eV_per_A": 0.058}, "notes_on_the_results": {"warnings": ["Bi has few states at its Fermi level, which its faces, strain or doping can therefore move, and it's calculated without spin–orbit coupling.", "HfTe₅ has few states at its Fermi level, which its faces, strain or doping can therefore move, and it's calculated without spin–orbit coupling."]}, "run_times": ["structure search with the learned potential PET-MAD and D3 (84 atoms): 71 s on 16 vCPUs (AMD EPYC).", "r²SCAN+rVV10 relaxation of a slab in our DFT code, 3 runs (36 to 84 atoms): 89 to 135 s each on 16 vCPUs (Intel Xeon).", "r²SCAN+rVV10 single point of a slab in our DFT code (84 atoms): 183 s on 60 vCPUs (AMD EPYC).", "r²SCAN+rVV10 single point of a slab in our DFT code, 2 runs (36 to 48 atoms): 106 to 210 s each on 16 vCPUs (Intel Xeon)."]}